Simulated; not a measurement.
{"formula": "IrPSeS3", "space_group": "C2/m", "property": "Mössbauer parameters", "of": {"nucleus": "193Ir"}, "method": {"name": "r²SCAN+rVV10", "program": "dft", "known_error": "These runs use's own PAW data, which differ from the ground state's."}, "notes": ["Spin–orbit coupling is left out, which can move the gradients at and beside Ir. In our tests it moved some heavy elements' by next to nothing, and Bi's in Bi₂Se₃ by over half.", "The remaining notes are on the crystal's structure and ground state.", "The gap in r²SCAN+rVV10 is typically 20 to 30% too narrow, by our tests."], "values": {"sites": {"Ir": {"isomer_shift_mm_per_s": -0.85, "quadrupole_splitting_mm_per_s": 0.83, "Vzz_1e21_V_per_m2": 5.32, "asymmetry": 0.32, "Vzz_axis": "at 49° to its shortest bond (to S)"}}}, "structure": {"cell": {"a": 11.474, "b": 7.393, "c": 5.896, "beta": 93.92}, "sites": [["Ir", "4g", 0, 0.2427, 0], ["P", "4i", 0.2068, 0, 0.8589], ["Se", "4i", 0.4001, 0, 0.7933], ["S", "4i", 0.1129, 0, 0.1641], ["S", "8j", 0.1431, 0.2364, 0.7251]], "relaxed_in": "r²SCAN+rVV10", "starting_structure": "a calculated one from the Open Quantum Materials Database"}, "ground_state": {"method": "r²SCAN+rVV10", "program": "dft", "energy_above_hull_meV_per_atom": 97, "magnetic_order": "none"}, "notes_on_the_results": {"notes": ["The parameters are for atoms at rest. Velocities are for the γ ray of 73 keV. The splitting has the sign of eQVzz, for the ground level's tabulated quadrupole moment Q of +751 mb (Stone, IAEA, INDC(NDS)-0833, 2021).", "By Löwdin's projections in the DFT code, Ir's d orbitals hold 7.86 electrons, and dxy + dx²−y² − (dxz + dyz)/2 − dz² is −0.07, with z along the axis of Vzz. These counts move charge from anions to cations, so they compare only between sites with like neighbours, and to about 0.03 electron. A positive imbalance makes Vzz more positive, but uneven p orbitals, which aren't counted, often outweigh it.", "The isomer shift is against Ir metal, from the density at the nucleus by a straight line that is fitted to the measured shifts of 7 sites. So few sites make the known error itself unsure, and five of them are complex ions, which we calculated in salts of our own choice."]}, "run_times": {"this_property": ["r²SCAN+rVV10 single point with electric field gradients (12 atoms, 160 k-points): 27 s on 4 vCPUs (Intel Xeon).", "r²SCAN+rVV10 single point (12 atoms, 160 k-points): 10 s on 16 vCPUs (AMD EPYC).", "Together these used 4.5 vCPU-minutes."]}}